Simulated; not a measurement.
{"formula": "Cs3Y3HfS8", "space_group": "R-3m", "property": "refractive index and optical absorption", "method": {"name": "r²SCAN+rVV10 by independent particles, moved to HSE06's gap, without excitons, local fields, phonons or spin–orbit coupling", "program": "dft", "known_error": "In our tests on 54 crystals with direct gaps over 1.2 eV, it missed the refractive index measured below the gap by 3% on average, while Abbe numbers were about a quarter too high, and absorption near the edge was often only half the measured."}, "notes": ["The onsets share the error of HSE06's gap. In our tests on 150 semiconductors to which it gave 1 to 4 eV, HSE06 missed the measured gap by 0.3 eV on average, and was up to about 1 eV too narrow in ionic ones.", "The remaining notes are on the crystal's structure and ground state.", "The gap in r²SCAN+rVV10 is typically 20 to 30% too narrow, by our tests."], "structure": {"cell": {"a": 7.907, "c": 24.449}, "sites": [["Cs", "9d", 0.5, 0, 0.5], ["Y", "9e", 0.5, 0, 0], ["Hf", "3a", 0, 0, 0], ["S", "6c", 0, 0, 0.2727], ["S", "18h", 0.1571, 0.8429, 0.0586]], "relaxed_in": "r²SCAN+rVV10", "starting_structure": "a calculated one from the Alexandria database"}, "values": {"refractive_index_at_long_wavelengths": 2.18, "electronic_permittivity": 4.77, "refractive_index_at_589_nm": 2.3, "refractive_index_at_589_nm_by_polarisation": {"across c": 2.34, "along c": 2.21}, "birefringence_at_long_wavelengths": 0.092, "birefringence_at_589_nm": 0.122, "abbe_number": 13, "onset_of_direct_absorption_at_1_per_μm_eV": 3.45, "onset_above_band_gap_eV": 0.65, "onset_of_direct_absorption_at_10_per_μm_eV": 3.75, "direct_absorption_at_589_nm_per_μm": 0, "efficiency_of_an_ideal_solar_cell_0.5_μm_thick_by_direct_absorption_percent": 1.7}, "ground_state": {"method": "r²SCAN+rVV10", "program": "dft", "energy_above_hull_meV_per_atom": 5, "magnetic_order": "none"}, "notes_on_the_results": {"notes": ["Every transition is moved up by 0.59 eV, which makes the least direct gap 2.80 eV, as in HSE06. That is also its band gap.", "The transition across r²SCAN+rVV10's least direct gap, at Γ, is forbidden or nearly so: its Kane energy 2|p|²/m is under 0.01 eV. The first transition at that point whose mean Kane energy is 1 eV or more lies 0.69 eV higher.", "Direct absorption that is under 1 per μm, but can still matter in a thick piece, begins at the least direct gap of 2.80 eV.", "Some polarisation reaches 1 per μm at 3.40 eV, and at 3.60 eV all of them do, a spread of 0.20 eV. By axis, it is first reached at 3.40 eV across c and 3.60 eV along c.", "Up to 10 eV, the mean ε₂, smoothed by 0.1 eV, has peaks of 6.9 at 4.3 eV, 7.2 at 7.0 eV and 7.2 at 7.7 eV.", "Sunlight (AM1.5G) offers 3.1 mA/cm² above the band gap of 2.80 eV, of which a film 500 nm thick on a mirror, with no reflection at its front, absorbs 0.8. With only the radiative loss of a perfect absorber with that gap, a film's efficiency would be 1.7%."]}, "run_times": {"this_property": ["HSE06 single point with band energies (15 atoms, 25 k-points, bands at 3 k-points): 39 s on 16 vCPUs (Intel Xeon).", "r²SCAN+rVV10 single point with independent-particle optics (15 atoms, 50 k-points, 165 bands, k·p interpolation between the k-points): 80 s on 4 vCPUs (Intel Xeon).", "r²SCAN+rVV10 single point with independent-particle optics (15 atoms, 50 k-points, 1 k-point for the optics, 49 empty bands): 71 s on 4 vCPUs (Intel Xeon).", "Together these used 20 vCPU-minutes."]}}